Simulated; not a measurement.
{"formula": "Y6C2N", "space_group": "C2/m", "property": "magnetic ground state among collinear orders", "method": {"name": "r²SCAN+rVV10", "program": "dft", "known_error": "On metals with no moment on V to Ni or in an f shell in our tests, it told rightly whether a magnet has a net moment or is an antiferromagnet in 4 of 7, gave moments to 7 of 18 that have no magnetic order, and made weak magnets' moments several times too large. Its competing phases and elements may have used one too. Put on one zero, their energies agreed within 0.13 meV per atom in nine of ten, but about one magnetic run in fifty ended in another state."}, "notes": ["The moments are spins alone, and a site's is that within a sphere whose radius is about 0.4 of its atom's shortest bond.", "A label such as Y1 counts that element's sites, in the structure's order."], "caution": "Some of these results are doubtful; see the notes after them.", "structure": {"cell": {"a": 15.839, "b": 3.57, "c": 7.308, "beta": 105.36}, "sites": [["Y", "4i", 0.1592, 0, 0.0962], ["Y", "4i", 0.1718, 0, 0.5676], ["Y", "4i", 0.4945, 0, 0.7684], ["C", "4i", 0.3358, 0, 0.6712], ["N", "2a", 0, 0, 0]], "relaxed_in": "r²SCAN+rVV10", "starting_structure": "a calculated one from the Alexandria database"}, "values": {"magnetic_order": "ferromagnetic", "kind_of_order_is_decided_in_this_method": true, "net_moment_μB_per_formula_unit": 0.96, "magnetisation_T": 0.056, "site_moments_μB": {"Y1": 0.03, "Y2": 0.03, "Y3": 0.04}, "spin_polarisation_at_fermi_level_percent": -5, "list_of_orders": [{"order": "parallel spins", "energy_meV_per_magnetic_atom": 0}, {"order": "no moments", "energy_meV_per_magnetic_atom": 8.8}]}, "ground_state": {"method": "r²SCAN+rVV10", "program": "dft", "energy_above_hull_meV_per_atom": 21}, "notes_on_the_results": {"notes": ["By their coarse meshes of k-points, the list's energies can be several meV off.", "The polarisation is averaged over about 0.1 eV, and is negative since it favours the minority spin.", "The pairs that N bridges at over 140° are Y–N–Y at 4.86 Å (180°) and 4.89 Å (180°). DFT often gives a metal weak moments that the real one lacks, so this one's may not be real.", "This is the lowest state found from eight collinear starts. The list's distances and energies, per Y, are from rougher runs with fewer k-points, on the structure relaxed from parallel spins. With the two compared states relaxed and with the full k-points, the best other state lies 6.2 meV per Y higher. Most of the moment lies outside the spheres of the atoms that count as magnetic, so these energies aren't couplings between those atoms' spins."]}}